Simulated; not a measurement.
{"formula": "C6H13FO5", "space_group": "P2_1", "property": "Bader charges", "method": {"name": "r²SCAN+rVV10, with Bader's analysis of the density", "program": "our DFT code", "known_error": "In our tests on over 100 crystals, our DFT code's and VASP's mean charges of an element differed by 0.01 e in the median, and by about 0.3 e at most, in perchlorates, where our DFT code's match a calculation with all the electrons."}, "notes": ["Sites are numbered by element in the order of the structure's list, and are given only where an element's atoms differ by 0.05 e or more.", "A Bader charge is not an oxidation state: in a salt it's usually smaller, and in an alloy it also counts how the atoms share the space.", "Our own script averages the atoms' charges, and gives any maximum of the density on a bond between two like atoms of a non-metal or metalloid to those atoms.", "The remaining notes are on the crystal's structure and ground state.", "In a crystal of molecules, the gap in r²SCAN+rVV10 was typically 35 to 45% narrower than by G₀W₀ in our tests."], "structure": {"cell": {"a": 4.695, "b": 8.439, "c": 9.722, "beta": 103.85}, "sites": [["C", "2a", 0.0328, 0, 0.4296], ["C", "2a", 0.1589, 0.0239, 0.3026], ["C", "2a", 0.1592, 0.9606, 0.6954], ["C", "2a", 0.2783, 0.9697, 0.5625], ["C", "2a", 0.2859, 0.9061, 0.9592], ["C", "2a", 0.4026, 0.9279, 0.8277], ["H", "2a", 0.0002, 0.863, 0.6824], ["H", "2a", 0.087, 0.6069, 0.5541], ["H", "2a", 0.1382, 0.5878, 0.2405], ["H", "2a", 0.0929, 0.2806, 0.6317], ["H", "2a", 0.1045, 0.8217, 0.9384], ["H", "2a", 0.2046, 0.0191, 0.9901], ["H", "2a", 0.2508, 0.9155, 0.2697], ["H", "2a", 0.3237, 0.1178, 0.3208], ["H", "2a", 0.3455, 0.4209, 0.8919], ["H", "2a", 0.4336, 0.0694, 0.575], ["H", "2a", 0.4283, 0.3434, 0.5028], ["H", "2a", 0.4698, 0.6515, 0.1284], ["H", "2a", 0.4844, 0.3192, 0.1897], ["O", "2a", 0.0176, 0.1069, 0.7085], ["O", "2a", 0.1771, 0.375, 0.5968], ["O", "2a", 0.3815, 0.5505, 0.1479], ["O", "2a", 0.4228, 0.8247, 0.5515], ["O", "2a", 0.495, 0.3419, 0.9268], ["F", "2a", 0.0704, 0.5725, 0.8137]], "relaxed_in": "r²SCAN+rVV10", "starting_structure": "a measured one from the Crystallography Open Database"}, "values": {"mean_charges_e": {"C": 0.51, "H": 0.28, "O": -1.2, "F": -0.68}, "charges_of_unlike_sites_e": {"C1": 0.51, "C2": 0.45, "C3": 0.53, "C4": 0.54, "C5": 0.5, "C6": 0.51, "H1": 0.03, "H2": 0.08, "H3": 0.64, "H4": 0.64, "H5": 0.05, "H6": 0.04, "H7": 0.08, "H8": 0.09, "H9": 0.62, "H10": 0.03, "H11": 0.63, "H12": 0.64, "H13": 0.05}, "mean_basin_volumes_Å3": {"C": 6.4, "H": 4.4, "O": 15.1, "F": 15.1}}, "ground_state": {"method": "r²SCAN+rVV10", "program": "our DFT code", "energy_above_hull_meV_per_atom": 197, "magnetic_order": "none"}, "notes_on_the_results": {"notes": ["The remaining notes are on the crystal's structure and ground state.", "Its volume ends 5% smaller than in the measured structure from which it began. The calculation leaves out thermal and zero-point expansion."]}, "run_times": {"this_property": ["Our DFT code, r²SCAN+rVV10 single point with Bader charges (50 atoms, 112 k-points): 33 s on 16 vCPUs (Intel Xeon)."]}}